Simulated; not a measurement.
{"step": "C–H → bare C + H in a nearby bond", "site": "a dangling bond on C, backed by three Si (a C adatom over a second-layer C)", "place": "0.5 Å into the amorphous SiO₂ from interface 1, the Si face, (0001), of 4H-SiC under nitrided SiO₂", "stack": "nitrided SiO₂ on the polar faces of 4H-SiC", "series": ["H that leaves one passivated site, to end in a nearby bond (at H182, a dangling bond on C, backed by three Si (a C adatom over a second-layer C)) in a stack of nitrided SiO₂ on the polar faces of 4H-SiC, by the charge", "the step X–H → bare X + H in a nearby bond (X is the site's own atom), at the dangling bonds in a stack of nitrided SiO₂ on the polar faces of 4H-SiC"], "model": "The clean cell has 283 atoms and is 11.1 × 11.1 Å in the plane. It repeats 15 Å of 4H-SiC and 12 Å of amorphous SiO₂, with no vacuum. In the plane the 4H-SiC has r²SCAN's lattice constant (a = 3.078 Å). The film is one small, fully bonded network of about 2.3 g/cm³, which stands in for the glass. It has five N atoms near interface 1, but its band edges and permittivity are taken as the pure oxide's. Interface 1 has six Si–O and five Si–N bonds to the film, with one C adatom on three Si. Interface 2 has three C–Si and three C–O bonds to the film, with eight threefold N atoms in place of C. The cell is one of 48 networks that were annealed by switching bonds under a model of springs, with three H atoms on chosen sorts of site. The learned potential PET-MAD relaxed the lowest, and r²SCAN chose among eight for a low energy, a clean gap, a small field in the channel and a usual density. The cell was aged until 47 anneals and pushes with PET-MAD proposed nothing that r²SCAN put 0.01 eV lower. r²SCAN then relaxed its atoms and its period. A real interface has many local structures, and this is only one.", "method": "Plane-wave PAW DFT in our DFT code, with waves that fade out about a cutoff of 510 eV and end at 561, the one k-point (¼, ¼, ¼) and 0.01 eV of Gaussian smearing. A model of springs sketched routes for this step, with its possible partners and the sides from which they meet. PET-MAD and another learned potential followed those, and proposed 2 routes. The meta-GGA r²SCAN took a single point at each one's top, and relaxed the ends of each, with all atoms free in a fixed lattice. It ran a climbing-image nudged elastic band of five inner images on 1 of them. The screened hybrid HSE06 then relaxed that route's ends and band again. The values in the double range-separated hybrid HISS are single points on HSE06's structures. The values in the GGA RPBE are single points on r²SCAN's structures. The periodic images of each stage's fitted dipole are removed by this study's own model of layered dielectrics. Every functional's start, top and end were solved with a search for lower electronic states. This is one step at one site of one model, and another mechanism can be lower. The energies have no vibrations, tunnelling or temperature.", "known_errors": "Against 10 measured activation energies of H₂'s reaction with dangling bonds and of the H's loss, with zero-point terms, HSE06 was 0.35 eV off on average (16% of their size). That missed our marks, but beat predicting no change between like cases. The others' mean misses were: HISS 0.36 eV (17%), r²SCAN 0.39 eV (18%). At the Si and Ge of a channel, its barriers counted from H₂ in the gas were on average 0.33 eV too low (21%), and its energies to free an H atom 0.48 eV too high (18%). Some of the measured barriers count from H₂ dissolved in the oxide, which could move that first error by 0.1 eV (6%) either way. Those are all in Si, SiGe, SiC or SiO₂, and no other material's, passivant's or step's energy was checked. In 162 cases drawn at random, a wider search from another seed found a top over 0.1 eV lower in r²SCAN for 11, by up to 1.05 eV (65% of its barrier). In 124 cases, VASP's r²SCAN barrier on the same structures differed by 0.01 eV on average (0.9%).", "notes": ["In HSE06 the path from the end has to climb at least 1.92 eV out of a well past the top, which is more than its barrier. So no rate is given that way.", "In HSE06 the path passes a well of at least 1.92 eV, so it is more than one step, and only one of its tops was climbed.", "In r²SCAN the path from the end has to climb at least 2.53 eV out of a well past the top, which is more than its barrier. So no rate is given that way.", "In r²SCAN the path passes a well of at least 2.53 eV, so it is more than one step, and only one of its tops was climbed.", "In HSE06, HISS, r²SCAN and RPBE the top is lower with more unpaired spins than the path had, and has that state's energy, without a relaxation of its own."], "conventions": "The reaction energy is the end's less the start's. Each is this route's own local minimum, with the reactants or the products side by side, and their lowest form can lie well under it. Atoms keep their numbers in the clean stack, but for added ones and the site's own H, which follow those, and z runs across the layers. Each near atom is given in one periodic image, so a bond may cross the cell's edge. An IAO charge is an atom's charge in our DFT code's intrinsic atomic orbitals.", "bonds_in_HSE06": {"broken": ["C151–Si166", "C181–H284"], "formed": ["C151–H284", "Si166–H284"]}, "barrier_eV": {"HSE06": 5.53, "HISS": 5.76, "r²SCAN": 5.02, "RPBE": 5.06}, "reverse_barrier_eV": {"HSE06": 0.56, "HISS": 0.58, "r²SCAN": 0.22, "RPBE": 0.4}, "reaction_energy_eV": {"HSE06": 4.96, "HISS": 5.17, "r²SCAN": 4.8, "RPBE": 4.66}, "agreement_of_the_functionals": {"spread_of_the_barrier": "0.74 eV, or 13% of HSE06's barrier", "all_give_the_reaction_energy_one_sign": true}, "paths": {"HSE06": {"note": "These energies are of the electronic state that the band followed. With the atoms unmoved, the search for lower states lowered the top by 0.22 eV. Only the start, top and end were searched.", "distance_along_it_angstrom": [0.0, 1.17, 2.12, 3.2, 4.14, 5.25, 6.08], "uncorrected_energy_eV": [0.0, 1.28, 3.21, 1.28, 2.18, 5.74, 4.97], "lengths_angstrom": {"C151–Si166": [1.92, 1.91, 1.93, 1.91, 1.93, 2.16, 2.63], "C151–H284": [4.08, 3.33, 2.88, 2.67, 2.35, 1.54, 1.12], "Si166–H284": [2.8, 2.23, 1.58, 1.48, 1.47, 1.54, 1.76], "C181–H284": [1.09, 1.12, 1.99, 2.76, 2.57, 2.65, 3.04]}}, "r²SCAN": {"note": "These energies are of the electronic state that the band followed. With the atoms unmoved, the search for lower states lowered the top by 0.42 eV. Only the start, top and end were searched.", "distance_along_it_angstrom": [0.0, 1.0, 2.01, 3.08, 4.03, 5.07, 5.84], "uncorrected_energy_eV": [0.0, 0.8, 3.73, 1.2, 2.05, 5.45, 4.81], "lengths_angstrom": {"C151–Si166": [1.93, 1.9, 1.92, 1.92, 1.95, 2.32, 2.68], "C151–H284": [4.09, 3.5, 2.98, 2.71, 2.3, 1.5, 1.13], "Si166–H284": [2.81, 2.4, 1.79, 1.48, 1.47, 1.54, 1.75], "C181–H284": [1.09, 1.1, 1.97, 2.75, 2.63, 2.82, 3.09]}}}, "hydrogen's_vibrations_in_r²SCAN": {"moving_atoms_with_all_others_held": ["H284"], "harmonic_modes_per_cm": {"start": [904, 945, 2982], "top": ["1050i", 681, 1848], "end": [577, 1010, 2589]}, "zero_point_energy_to_add_eV": {"barrier": {"H": -0.143, "D": -0.101}, "reverse_barrier": {"H": -0.102, "D": -0.072}, "reaction_energy": {"H": -0.041, "D": -0.029}}}, "rates": {"about": "Estimates as (kT/h) exp(−barrier/kT), with any zero-point term above, and with no entropy or tunnelling. They are for atoms that already lie as at that end, so the supply of a reactant isn't in them. A barrier under 0.15 eV has none, nor has a path with no top between its ends, or an end that is held or that lies over a dip. The isotope ratio is from the harmonic partition functions of the modes above. An error of 0.1 eV is a factor of 18 at 125 °C, and of 6 at 400 °C.", "forward at 125 °C": {"log10_per_second": {"HSE06": -55.3, "HISS": -58.2, "r²SCAN": -48.8, "RPBE": -49.3}, "spread_in_decades": 9.4, "rate_over_that_with_D_for_every_moving_H": 3.4}, "forward at 400 °C": {"log10_per_second": {"HSE06": -27.2, "HISS": -28.9, "r²SCAN": -23.4, "RPBE": -23.7}, "spread_in_decades": 5.5, "rate_over_that_with_D_for_every_moving_H": 2.2}}, "electrons_in_HSE06": {"gap of 4H-SiC, eV": 3.13, "start": {"iao_charges": {"H284": 0.19, "C181": -0.79, "C151": -1.03, "Si166": 1.0}}, "top": {"iao_charges": {"H284": 0.09, "C181": -0.68, "C151": -0.97, "Si166": 0.87}, "hirshfeld_spins": {"C181": -0.42, "C151": 0.2, "H284": 0.12, "Si166": 0.1}, "localised orbitals over the valence edge of 4H-SiC": [{"eV": 0.48, "spin": "down", "filling": 1.0, "largest_shares": {"C181": 0.53, "C152": 0.15}}, {"eV": 1.53, "spin": "up", "filling": 1.0, "largest_shares": {"C181": 0.25, "C151": 0.18, "H284": 0.16, "Si166": 0.06}}, {"eV": 3.09, "spin": "down", "filling": 0.0, "largest_shares": {"C151": 0.18, "H284": 0.18, "C181": 0.15, "Si166": 0.08}}]}, "end": {"iao_charges": {"H284": 0.13, "C181": -0.89, "C151": -0.92, "Si166": 0.96}, "localised orbitals over the valence edge of 4H-SiC": [{"eV": 1.35, "spin": "both", "filling": 1.0, "largest_shares": {"C181": 0.59, "C152": 0.12}}, {"eV": 3.22, "spin": "both", "filling": 0.0, "largest_shares": {"Si166": 0.19, "H284": 0.14, "C151": 0.11, "C181": 0.07}}]}}, "ends_in_HSE06": {"start": [{"atom": "H284", "bonds_angstrom": {"C181": 1.088}}, {"atom": "C181", "bonds_angstrom": {"H284": 1.088, "Si166": 1.983, "Si178": 2.012, "Si168": 2.013}, "bond_angles_degrees": [82.8, 82.9, 83.1, 128.9, 130.1, 131.3]}, {"atom": "C151", "bonds_angstrom": {"Si167": 1.877, "Si172": 1.907, "Si166": 1.925, "Si136": 1.986}, "bond_angles_degrees": [102.4, 106.0, 106.9, 110.6, 111.6, 118.1]}, {"atom": "Si166", "bonds_angstrom": {"C152": 1.845, "C151": 1.925, "C159": 1.935, "C181": 1.983}, "bond_angles_degrees": [74.3, 104.9, 107.5, 110.5, 123.9, 127.6]}], "end": [{"atom": "H284", "bonds_angstrom": {"C151": 1.124, "Si166": 1.764}, "bond_angles_degrees": [130.2]}, {"atom": "C181", "bonds_angstrom": {"Si166": 1.958, "Si168": 2.059, "Si178": 2.082}, "bond_angles_degrees": [71.4, 80.3, 80.3]}, {"atom": "C151", "bonds_angstrom": {"H284": 1.124, "Si167": 1.87, "Si172": 1.899, "Si136": 1.987}, "bond_angles_degrees": [92.3, 100.4, 108.8, 110.7, 117.7, 126.8]}, {"atom": "Si166", "bonds_angstrom": {"H284": 1.764, "C152": 1.793, "C159": 1.927, "C181": 1.958}, "bond_angles_degrees": [83.8, 91.6, 109.4, 109.7, 113.7, 148.4]}]}, "near_atoms_in_HSE06_angstrom": {"start": {"H284": [-0.46, 2.22, 1.49], "C151": [0.41, -0.64, -1.29], "Si166": [-0.82, 0.79, -0.89], "Si167": [2.15, -0.16, -0.77], "Si172": [-0.04, -2.4, -0.71], "O237": [2.46, -0.08, 0.85], "C181": [-0.45, 2.25, 0.4], "N185": [-0.02, -2.71, 1.03], "C152": [-0.45, 2.28, -1.91], "C159": [-2.55, 0.12, -1.44], "Si168": [1.03, 2.68, -0.89], "C154": [2.51, 1.56, -1.41], "Si136": [0.41, -0.66, -3.27], "C165": [-1.74, -2.83, -1.39], "Si178": [-1.55, 3.33, -0.88], "C162": [3.38, -1.43, -1.43], "C156": [1.21, -3.66, -1.41], "O268": [-3.89, 1.14, 0.78], "Si175": [-3.87, 1.31, -0.85], "Si144": [-2.57, 0.09, -3.34], "Si137": [-0.45, 2.28, -3.63], "C131": [1.67, -1.91, -3.91], "C160": [-3.37, 3.0, -1.42], "O282": [-1.92, 4.4, 1.92], "Si211": [-0.57, 5.21, 2.4]}, "top, those over 0.1 Å from the start": {"H284": [0.0, 0.0, 0.0], "Si166": [-0.97, 0.85, -0.84], "C181": [-0.38, 2.56, 0.57]}, "end, those over 0.1 Å from the start": {"H284": [-0.1, -0.29, -0.54], "C151": [0.55, -0.8, -1.3], "Si166": [-1.08, 1.17, -0.68], "Si172": [0.01, -2.53, -0.71], "C181": [-0.45, 2.51, 0.6], "Si178": [-1.56, 3.47, -0.88], "O282": [-2.05, 4.38, 1.93], "Si211": [-0.6, 5.04, 2.35]}}, "run_times": ["r²SCAN relaxation in our DFT code (283 atoms): 42 s on 16 vCPUs (AMD EPYC).", "r²SCAN single point with a search for lower states in our DFT code, 6 runs (283 atoms): 96 to 438 s each on 16 vCPUs (AMD EPYC, AMD EPYC 9755).", "sketches of the reaction's routes from a model of springs: 5 s on 2 vCPUs (AMD EPYC).", "searches for saddles and their ends with a learned potential, and not DFT (283 atoms): 52 s on one shared H100.", "r²SCAN single point in our DFT code, 2 runs (283 atoms): 60 to 83 s each on 16 vCPUs (Intel Xeon).", "r²SCAN relaxation of a reaction's end in our DFT code, 4 runs (283 atoms): 102 to 213 s each on 16 vCPUs (Intel Xeon).", "search of the reaction's routes with the learned potential PET-MAD (283 atoms): 1,022 s on 16 vCPUs (AMD EPYC).", "r²SCAN elastic band in our DFT code (283 atoms): 933 s on 16 vCPUs (AMD EPYC).", "HSE06 relaxation in our DFT code (283 atoms): 272 s on 16 vCPUs (AMD EPYC).", "HSE06 single point with a search for lower states in our DFT code (283 atoms): 34 s on one H100.", "HSE06 relaxation of a reaction's end in our DFT code (283 atoms): 13 s on one H100.", "HSE06 relaxation of a reaction's end in our DFT code (283 atoms): 223 s on 16 vCPUs (AMD EPYC).", "HSE06 elastic band in our DFT code (283 atoms): 2,677 s on 32 vCPUs (AMD EPYC).", "HSE06 single point with a search for lower states in our DFT code, 5 runs (283 atoms): 586 to 1,212 s each on 32 vCPUs (AMD EPYC, Intel Xeon).", "HISS single point with a search for lower states in our DFT code, 5 runs (283 atoms): 837 to 1,616 s each on 32 vCPUs (AMD EPYC, Intel Xeon).", "HISS single point with a search for lower states in our DFT code (283 atoms): 56 s on one H200.", "RPBE single point with a search for lower states in our DFT code, 6 runs (283 atoms): 95 to 322 s each on 16 vCPUs (AMD EPYC, AMD EPYC 9755).", "r²SCAN displacements of hydrogen in our DFT code, 3 runs (283 atoms): 117 to 167 s each on 16 vCPUs (AMD EPYC)."]}